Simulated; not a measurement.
{"formula": "NiRh4ZnIn2", "space_group": "P4/mmm", "property": "plasma frequency and Fermi velocity", "method": {"name": "r²SCAN", "program": "The DFT code and BoltzTraP2 26.3.1", "known_error": "In our tests on 28 metals, its plasma frequencies missed the measured ones by 13% in the median and were mostly too high, most of all in the magnets Fe and FeSn, at 1.7 and 2.6 times the measured."}, "notes": ["BoltzTraP2 interpolated the bands from 168 irreducible k-points. The sums over the Fermi surface are at 300 K, without spin–orbit coupling. The plasma frequency is Drude's, unscreened. All electrons are taken to have one mean free path λ, which isn't calculated. Correlations that make electrons heavier are left out.", "These are the figures of the magnetic order that is given, and can change much with that order.", "The remaining notes are on the crystal's structure and ground state.", "r²SCAN can give a metal moments that are too large, or that the real one lacks, and can choose the wrong order."], "values": {"plasma_frequency_eV": 4.25, "rms_fermi_velocity_1e5_m_per_s": 5.06, "resistivity_times_mean_free_path_1e-16_ohm_m2": 19.2, "lowest_plasma_frequency_eV": 4.15, "highest_plasma_frequency_eV": 4.3, "resistivity_times_mean_free_path_along_best_axis_1e-16_ohm_m2": 18.3, "resistivity_times_mean_free_path_along_worst_axis_1e-16_ohm_m2": 21.3, "spin_polarisation_of_current_percent": 55}, "structure": {"cell": {"a": 4.368, "c": 6.172}, "sites": [["Ni", "1a", 0, 0, 0], ["Rh", "4i", 0, 0.5, 0.247], ["Zn", "1d", 0.5, 0.5, 0.5], ["In", "1b", 0, 0, 0.5], ["In", "1c", 0.5, 0.5, 0]], "relaxed_in": "r²SCAN", "starting_structure": "a calculated one from the Open Quantum Materials Database"}, "ground_state": {"method": "r²SCAN", "program": "dft", "energy_above_hull_meV_per_atom": 40, "magnetic_order": "ferromagnetic"}, "notes_on_the_results": {"notes": ["The plasma frequency is 4.30 eV in the ab plane and 4.15 along c, with a root mean square of 4.25.", "The resistivity times λ is 18.3 × 10⁻¹⁶ Ω m² in the ab plane and 21.3 along c, with a harmonic mean of 19.2.", "The mean plasma frequency is 3.74 eV for the majority spin and 2.02 eV for the minority spin, which add in squares. In these sums the two spins have 0.08 and 0.32 states per eV and atom, with root-mean-square velocities of 10.2 and 2.67 × 10⁵ m/s. With one relaxation time, the current's spin polarisation is 55%, in favour of the majority spin."]}, "run_times": {"this_property": ["r²SCAN single point with band energies, 3 runs (8 atoms, 784 k-points, spin-polarised): from 14 s (bands at 75 k-points) to 21 s (bands at 320 k-points) on 16 vCPUs (AMD EPYC), summing to 49 s.", "BoltzTraP2, band interpolation and Boltzmann transport, 2 runs (8 atoms, 15 bands): 26 s (75 irreducible k-points) and 33 s (168 irreducible k-points) on 4 vCPUs (AMD EPYC).", "Together these used 17 vCPU-minutes."]}}